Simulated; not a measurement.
{"subject": "Diffusion of one Ga adatom on Ge(100)-(2×1), with one H on each dimer atom", "series": ["Adatoms on Ge(100)-(2×1), with one H on each dimer atom, in which the adatom changes"], "substrate": "The cell has Ge₅₆H₂₄ and one adatom, in 11.31 × 11.31 Å at 90°, and is 26.2 Å high. The slab was cut from the bulk crystal, with 7 atomic layers and an H-capped back. The lowest 2 layers and their H are held. Its lattice constants are r²SCAN+rVV10's. The clean slab was relaxed in each semilocal method, also from one random shake, which found nothing lower by over 0.02 eV.", "method": {"r²SCAN+rVV10": "Plane-wave PAW in the DFT code, with a cutoff of 510 eV (the middle of a smooth one), 2 × 2 k-points shifted off Γ, Gaussian smearing of 0.01 eV extrapolated to zero, and a dipole correction. Spin is collinear, with a free moment. Each site and saddle is converged to 0.03 eV/Å on DFT's own forces, and each saddle's DFT curvature along its path is negative or nearly zero, unless a doubt says otherwise. Forces had an SCF tolerance of 1e-6 eV an atom, which is looser than the default. Each energy had the default, and the program's search for lower electronic states.", "rev-vdW-DF2": "Converged in the same way in the same cell, with a cutoff of 510 eV. r²SCAN+rVV10's points didn't give its barriers, so it had a search of its own, from those paths.", "PBEsol": "Converged in the same way in the same cell, with a cutoff of 510 eV. r²SCAN+rVV10's points didn't give its barriers, so it had a search of its own, from those paths.", "HSE06+D3(BJ)": "Single points on r²SCAN+rVV10's structures, at 510 eV, with the search for lower electronic states. D3 has its published weights, under which its coefficients can jump along a path, so the barriers are HSE06's without it. Only each route's highest saddle was repeated.", "search": "The learned potential PET-MAD-S v1.6.0, corrected to this case's 477 r²SCAN+rVV10 points, proposed the structures. From 16 unlike places it found 29 sites and traced 64 paths between sites. Exchange with the surface's atoms isn't covered. Every energy here is DFT's, but which sites a saddle joins, and the stability of each point in other directions, rest on that corrected potential. Two uncorrected potentials also relaxed starts on and between the surface's caps. DFT tried 4 proposals of theirs, which gave no site under the lowest until then. One more round let routes stop at minima beneath the surface that lie above the lowest site, and gave no clearly lower route on the corrected potential.", "left_out": "The energies have no zero-point or thermal part, and no spin–orbit coupling. The cell is neutral, and the surface has no defects but those named."}, "known_errors": ["Against 87 measured barriers on flat faces, mostly of metals, r²SCAN+rVV10's median error is 26% (0.08 eV), more often too high than too low, which misses our mark of 20%. Between cases that share an adatom or a substrate and differ by over 0.1 eV, it has the right order in 169 of 186 pairs, with a mean error of 47% of the mean difference. The measurements have errors too, and those of different laboratories sometimes differ severalfold. Only 9 of them aren't on metals (Ge(001), Si(001), TiO2(110), graphene), and there the median error is 31% (0.09 eV), or 26% in PBEsol.", "Against 26 measured adsorption energies of metal atoms, nearly all on metals, r²SCAN+rVV10's median error is 26% (0.53 eV; always guessing the measured median gives 15%), and it binds too strongly in 21. That misses our mark of 10%.", "A harder search from other starts, begun on another potential, was made for 19 random cases of this sort (4 slower ones, on the less symmetric faces above all, had not ended, and may do worse). It changed 1 of 18 barriers by over 0.03 eV (+0.12 eV), and 3 more had a value in only one of the searches. Rearranged structures are only met by chance, and it met one over 0.1 eV below the usual search's lowest in 4 of those cases. In one its lowest site was 0.1 eV (3%) lower.", "Thicker or wider slabs of this sort weren't tried with an adatom."], "meanings": "An adsorption energy is from the clean slab and the free atom, and is negative where the atom binds. A barrier for hopping is the highest saddle on the lowest route that was found from the adatom's lowest site to a copy of it, less that site's energy. A structure counts as rearranged, and not as a site, if an atom of the slab has left its place, or if the adatom lies over 2 Å below where it would touch the slab from above (by covalent radii). Hydrogen isn't counted in that height, and at a site the hydrogens may have turned, and one may have left its atom, by up to 4.2 Å.", "doubts": ["Some of these results are doubtful; see the notes after them."], "energies_eV": {"barrier for hopping, in the easiest direction": {"r²SCAN+rVV10": 1.024, "HSE06": 1.109}, "adsorption energy": {"r²SCAN+rVV10": -1.726, "rev-vdW-DF2": -1.555, "PBEsol": -1.651, "HSE06+D3(BJ)": -1.717}, "adsorption energy in a structure with a surface bond to H opened": {"r²SCAN+rVV10": -1.139, "rev-vdW-DF2": -0.97, "PBEsol": -1.192}}, "not_found": ["rev-vdW-DF2 has no barrier for hopping in the easiest direction, as its search ended with no route whose site and highest saddle it had both matched to converged ones.", "PBEsol has no barrier for hopping in the easiest direction, as its search ended with no route whose site and highest saddle it had both matched to converged ones."], "agreement_between_methods": ["The barrier for hopping spans 0.085 eV among these 2 methods, or 8% of their mean size.", "The adsorption energy spans 0.171 eV among these 4 methods, or 10% of their mean size.", "The adsorption energy in a structure with a surface bond to H opened spans 0.222 eV among these 3 methods, or 20% of their mean size.", "They agree on the sign of each energy that more than one of them gives."], "rates_per_second": {"about": "At 25, 100, 250 and 400 °C, for crossing one copy of that saddle from the site that its barrier counts from, by transition-state theory with no tunnelling or recrossing. The prefactors haven't been checked against measurements, and an error of 0.1 eV in a barrier changes a rate 49-fold at 25 °C and 5.6-fold at 400 °C.", "hopping, in the easiest direction": {"prefactor": "6.2e12, 7.8e12, 1.1e13, 1.4e13 (assumed to be kT/h, so these rates may be tenfold off or more)", "r²SCAN+rVV10": "3.0e-5, 1.1e-1, 1.5e3, 3.0e5", "HSE06": "1.1e-6, 8.2e-3, 2.3e2, 7.0e4", "fastest_over_slowest": "27, 14, 6.6, 4.3"}}, "routes_in_r²SCAN+rVV10": {"barrier for hopping, in the easiest direction": "Routes of this height span the whole plane. On the corrected potential one of them has 5 moves, of 0.5, 1.1, 1.7, 1.1 and 0.6 Å, and advances by (2.8, 2.8) Å."}, "sites_and_saddles_in_r²SCAN+rVV10": {"lowest site": {"nearest_neighbours_A": "2 Ge at 2.47", "height_over_the_clean_slab's_outermost_atom_A": 0.2, "most_displaced_atom_of_the_slab": "H, by 1.68 Å, with its neighbours 1 Ge at 1.54 Å", "adatom's_Bader_charge_e": 0.31, "adatom's_Hirshfeld_moment_muB": 0.52, "cell's_moment_muB": 1.0, "highest_filled_and_lowest_empty_level_at_the_sampled_k_points_from_the_vacuum_eV": {"r²SCAN+rVV10": [-4.69, -3.8], "HSE06+D3(BJ)": [-4.81, -3.64]}, "atoms_around_the_adatom_A": "Ga 0.00 0.00 0.00; Ge 1.37 -1.43 -1.47; Ge -1.43 1.37 -1.47; H 2.35 -2.40 -0.77; H -2.40 2.35 -0.77; Ge 0.01 2.75 -2.90; Ge 2.75 0.01 -2.90; Ge -0.07 -2.81 -2.89; Ge -2.81 -0.07 -2.89"}, "saddle of the hop": {"energy_over_the_lowest_site_eV": 1.024, "nearest_neighbours_A": "1 H at 1.59, 1 Ge at 2.40, 1 Ge at 2.57, 1 Ge at 2.66", "height_over_the_clean_slab's_outermost_atom_A": -0.8, "most_displaced_atom_of_the_slab": "Ge, by 1.76 Å, with its neighbours 1 H at 2.21, 1 Ge at 2.52, 1 Ga at 2.57, 1 Ge at 2.65 Å", "adatom's_Bader_charge_e": 0.44, "adatom's_Hirshfeld_moment_muB": 0.28, "cell's_moment_muB": 1.0, "highest_filled_and_lowest_empty_level_at_the_sampled_k_points_from_the_vacuum_eV": {"r²SCAN+rVV10": [-4.21, -3.72], "HSE06+D3(BJ)": [-4.22, -3.52]}, "adatom's_rough_share_of_the_motion_along_the_path": 0.23, "atoms_around_the_adatom_A": "Ga 0.00 0.00 0.00; H -0.86 0.72 1.13; Ge 1.21 -1.98 -0.58; Ge -2.17 1.27 -0.56; Ge 0.06 1.91 -1.84; H 1.85 -2.58 0.68; Ge -2.77 -0.82 -1.83; Ge 1.96 2.86 -0.60; Ge 2.83 -0.79 -1.94; H 1.60 3.24 0.84; Ge 1.39 0.54 -3.41; Ge 3.73 1.10 -0.65; Ge -0.07 -3.60 -1.89"}, "other site 1": {"energy_over_the_lowest_site_eV": 0.525, "nearest_neighbours_A": "1 H at 1.59, 1 H at 2.46, 1 Ge at 2.46", "height_over_the_clean_slab's_outermost_atom_A": 0.26, "most_displaced_atom_of_the_slab": "H, by 2.76 Å, with its neighbours 1 Ga at 1.59 Å", "adatom's_Bader_charge_e": 0.54, "adatom's_Hirshfeld_moment_muB": 0.48, "cell's_moment_muB": 1.0, "highest_filled_and_lowest_empty_level_at_the_sampled_k_points_from_the_vacuum_eV": {"r²SCAN+rVV10": [-4.54, -3.73]}, "atoms_around_the_adatom_A": "Ga 0.00 0.00 0.00; H 1.30 -0.86 -0.32; H 1.29 2.07 -0.29; Ge -1.84 -0.31 -1.60; Ge -0.01 0.65 -3.02; Ge 0.98 2.52 -1.76; H 1.69 -3.83 -0.24"}, "other site 2": {"energy_over_the_lowest_site_eV": 0.576, "nearest_neighbours_A": "2 Ge at 2.78, 1 Ge at 3.13", "height_over_the_clean_slab's_outermost_atom_A": -0.91, "most_displaced_atom_of_the_slab": "Ge, by 0.06 Å", "adatom's_Bader_charge_e": 0.42, "adatom's_Hirshfeld_moment_muB": 0.0, "atoms_around_the_adatom_A": "Ga 0.00 0.00 0.00; Ge 1.51 -1.51 -1.77; Ge -1.51 1.51 -1.77; Ge 0.00 0.00 -3.13; H 0.18 -2.99 0.94; H -2.99 0.18 0.94; H 2.99 -0.18 0.94; H -0.18 2.99 0.94; Ge 0.55 -3.40 -0.50; Ge -3.40 0.55 -0.50; Ge 3.40 -0.55 -0.50; Ge -0.55 3.40 -0.50"}, "structure with a surface bond to H opened": {"found": "Apart from the search, by a relaxation that began with the atom inside such a bond. Here one Ge–H bond has gone from 1.54 to 3.51 Å, with that H 1.58 Å from the adatom. Any other method relaxed this structure. The adatom then moved by 1.3 Å in PBEsol, so the methods' structures may differ.", "nearest_neighbours_A": "1 H at 1.58, 1 Ge at 2.44", "height_over_the_clean_slab's_outermost_atom_A": 1.01, "most_displaced_atom_of_the_slab": "H, by 2.25 Å, with its neighbours 1 Ga at 1.58 Å", "adatom's_Hirshfeld_moment_muB": 0.61, "atoms_around_the_adatom_A": "Ga 0.00 0.00 0.00; H 0.96 0.89 0.88; Ge 0.31 -0.14 -2.41; H 2.49 -2.32 -1.02; Ge 2.10 -1.93 -2.47; H -2.86 -2.60 -1.02; Ge -1.51 -1.13 -3.72"}}, "in_the_other_searches": {"rev-vdW-DF2": {"lowest site": {"nearest_neighbours_A": "2 Ge at 2.53", "size_of_the_adatom's_moment_muB": 0.42}}, "PBEsol": {"lowest site": {"nearest_neighbours_A": "2 Ge at 2.48", "size_of_the_adatom's_moment_muB": 0.46}}}, "clean_surface": {"band_edges_on_a_Γ_centred_2x2_mesh_from_the_vacuum_eV": {"r²SCAN+rVV10": [-4.9, -3.54], "HSE06+D3(BJ)": [-5.07, -3.34]}, "the_same_at_the_k_points_of_the_adatom's_runs,_which_can_miss_the_edges": {"r²SCAN+rVV10": [-4.93, -3.54], "HSE06+D3(BJ)": [-5.11, -3.32]}}, "free_atom": {"moment_muB": {"r²SCAN+rVV10": 1.0, "rev-vdW-DF2": 1.0, "PBEsol": 1.0, "HSE06+D3(BJ)": 1.0}}, "notes_on_the_results": {"doubts": ["The search's lowest site opens no bond of the surface's caps. A separate start, with the atom inside one of the surface's bonds to H, ended with one Ge–H bond open, 0.59 eV higher in r²SCAN+rVV10. That is only a local minimum, and the search itself converged a lower one with such a bond open, 0.07 eV above its lowest site.", "The search in r²SCAN+rVV10 ended with a site or path that DFT hadn't converged and that might change a barrier.", "The search in PBEsol stopped at its limit of paths or time, with rival routes untraced, so a barrier may be too high, and the direction that is called the easiest is only the easiest that was found.", "In r²SCAN+rVV10 the routes are those of an earlier round of the search. The last round's corrected potential lost one of them, or put its site or top at a point that DFT hadn't converged, within 0.1 eV.", "r²SCAN+rVV10 converged on a lower saddle than the one given, which the search's last paths don't include, so it may have missed a lower route.", "On the corrected potential, an endless route that avoids the lowest site has its top above that site by only 0.89 eV in r²SCAN+rVV10. So diffusion over long distances may need less than the barrier here, which includes leaving that site.", "At the saddle of the hop one Ge–H bond has gone from 1.54 to 2.21 Å, with that H 1.59 Å from the adatom. So that barrier is of a move that breaks or stretches such a bond, and only the corrected potential says that it's remade afterwards.", "In r²SCAN+rVV10 the other site 2 has partly filled or nearly touching levels, so the energy and moment there may depend on the cell and the k-mesh, and no polaron was sought."]}, "run_times": ["r²SCAN+rVV10 relaxation of a clean slab (80 atoms): 104 s on 16 vCPUs (AMD EPYC).", "search for sites and paths on the learned potential PET-MAD-S v1.6.0 (81 atoms): 131 s on 8 vCPUs (Intel Xeon).", "r²SCAN+rVV10 single points that steer the search in the DFT code, 95 runs (81 atoms): 10 to 23 s each on one H100.", "search for sites and paths on the learned potential PET-MAD-S v1.6.0, corrected to the DFT points so far (81 atoms): 3,519 s on 8 vCPUs (Intel Xeon).", "search for sites and paths on the learned potential PET-MAD-S v1.6.0, corrected to the DFT points so far, 14 runs (81 atoms): 1,792 to 5,403 s each on 16 vCPUs (AMD EPYC, Intel Xeon).", "r²SCAN+rVV10 points that settle a minimum, and its search for lower states, in the DFT code, 18 runs (81 atoms): 33 to 133 s each on one H100.", "r²SCAN+rVV10 points that settle a saddle, and its search for lower states, in the DFT code, 31 runs (81 atoms): 33 to 169 s each on one H100.", "search for sites between the caps, on the learned potential PET-MAD-S v1.6.0 (81 atoms): 71 s on 16 vCPUs (AMD EPYC).", "search for sites between the caps, on the learned potential PET-OMat-S v1.0.0 (81 atoms): 38 s on 16 vCPUs (Intel Xeon).", "r²SCAN+rVV10 single point of a clean slab, with the search for lower states, in the DFT code (80 atoms): 138 s on 16 vCPUs (AMD EPYC).", "r²SCAN+rVV10 states of a free atom in the DFT code (1 atoms): 92 s on 8 vCPUs (AMD EPYC).", "r²SCAN+rVV10 single point of a clean slab, for its band edges, in the DFT code (80 atoms): 9 s on one H200.", "rev-vdW-DF2 relaxation of a clean slab, 2 runs (80 atoms): 44 to 374 s each on 16 vCPUs (AMD EPYC 9755, Intel Xeon 6975P-C).", "rev-vdW-DF2 points that settle a minimum, and its search for lower states, in the DFT code, 2 runs (81 atoms): 32 to 53 s each on one H100.", "PBEsol relaxation of a clean slab, 2 runs (80 atoms): 28 to 129 s each on 16 vCPUs (Intel Xeon).", "PBEsol points that settle a minimum, and its search for lower states, in the DFT code, 2 runs (81 atoms): 33 to 61 s each on one H100.", "rev-vdW-DF2 single point of a clean slab, with the search for lower states, in the DFT code (80 atoms): 160 s on 16 vCPUs (AMD EPYC).", "rev-vdW-DF2 states of a free atom in the DFT code (1 atoms): 200 s on 8 vCPUs (AMD EPYC).", "rev-vdW-DF2 points that settle a saddle, and its search for lower states, in the DFT code, 3 runs (81 atoms): 40 to 51 s each on one H100.", "rev-vdW-DF2 single points that steer the search in the DFT code, 12 runs (81 atoms): 11 to 19 s each on one H100.", "PBEsol single point of a clean slab, with the search for lower states, in the DFT code (80 atoms): 98 s on 16 vCPUs (Intel Xeon).", "PBEsol states of a free atom in the DFT code (1 atoms): 43 s on 8 vCPUs (AMD EPYC).", "PBEsol points that settle a saddle, and its search for lower states, in the DFT code, 3 runs (81 atoms): 42 to 74 s each on one H100.", "PBEsol single points that steer the search in the DFT code, 12 runs (81 atoms): 11 to 23 s each on one H100.", "HSE06+D3(BJ) single point of a clean slab, with the search for lower states, in the DFT code (80 atoms): 1,901 s on 32 vCPUs (AMD EPYC 9755).", "HSE06+D3(BJ) states of a free atom in the DFT code (1 atoms): 113 s on 8 vCPUs (AMD EPYC).", "HSE06+D3(BJ) single point of a clean slab, for its band edges, in the DFT code (80 atoms): 112 s on 32 vCPUs (AMD EPYC 9755).", "HSE06+D3(BJ) single points, with the search for lower states, in the DFT code (81 atoms): 79 s on one H100."]}